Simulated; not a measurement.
{"formula": "Hf3NiAu2Zn3", "space_group": "P-62m", "property": "Bader charges", "method": {"name": "r²SCAN, with Bader's analysis of the density", "program": "our DFT code", "known_error": "In our tests on over 100 crystals, our DFT code's and VASP's mean charges of an element differed by 0.01 e in the median, and by about 0.3 e at most, in perchlorates, where our DFT code's match a calculation with all the electrons."}, "notes": ["A Bader charge is not an oxidation state: in a salt it's usually smaller, and in an alloy it also counts how the atoms share the space.", "Our own script averages the atoms' charges, and gives any maximum of the density on a bond between two like atoms of a non-metal or metalloid to those atoms.", "Electrons between the atoms, as in an electride, count as an atom's unless the density has a maximum there.", "The values leave out spin–orbit coupling."], "values": {"mean_charges_e": {"Hf": 1.74, "Ni": -0.98, "Au": -1.92, "Zn": -0.13}, "mean_basin_volumes_Å3": {"Hf": 14.1, "Ni": 15.7, "Au": 24.9, "Zn": 14.9}}, "structure": {"cell": {"a": 7.031, "c": 3.563}, "sites": [["Hf", "3f", 0.3854, 0, 0], ["Ni", "1a", 0, 0, 0], ["Au", "2d", "1/3", "2/3", 0.5], ["Zn", "3g", 0.7531, 0, 0.5]], "relaxed_in": "r²SCAN", "starting_structure": "a calculated one from the Open Quantum Materials Database"}, "ground_state": {"method": "r²SCAN", "program": "our DFT code", "energy_above_hull_meV_per_atom": 33, "magnetic_order": "none"}, "run_times": {"this_property": ["Our DFT code, r²SCAN single point with Bader charges (9 atoms, 686 k-points): 54 s on 4 vCPUs (AMD EPYC)."]}}